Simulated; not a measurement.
{"formula": "MgAg6In5", "space_group": "C2/m", "property": "orbital make-up of the electronic states", "method": {"name": "r²SCAN, with Löwdin's projections of the states", "program": "our DFT code", "known_error": "In our tests on 61 crystals, our DFT code and VASP agreed within 0.05 eV on a centre and 1 point on a share nine times in ten, but another choice of orbitals often changes a share by 10 to 60% of itself, and typically moves a centre by 0.1 eV, or by 0.3 for an early metal's d and 0.7 for a metal's p."}, "notes": ["Our DFT code projects the states on free atoms' orbitals, made orthogonal by Löwdin's method, and our own script averages over energy, so counts and shares are approximate.", "A shell's centre is the mean energy of the middle 80% of its filled states, over all its element's atoms, and its marks are the means around their 10% and 90% points. Its count includes its share of the bonds, so a formally empty shell has one too.", "Energies are from the Fermi level, and states are counted down to −12 eV, or −17 for In 5s and In 5p. A shell may have gaps between its marks, so its centre is a mean and needn't be a level. Weight in a distant band can pull a mark far out, and the centre too.", "Densities of states are of both spins, and are converged to about 5%, except beside narrow peaks and in dips. Those at the Fermi level are averaged over about 0.1 eV, so beside a steep edge they take in its tail.", "The rest of the states lies in shells that aren't named, such as most elements' outer s, or in no orbital, as between the atoms. Most metals' empty p shells aren't projected on, so their neighbours' counts and shares take in part of that weight.", "These states are calculated without spin–orbit coupling, which would split In 5p."], "structure": {"cell": {"a": 9.602, "b": 9.236, "c": 5.585, "beta": 102.14}, "sites": [["Mg", "2a", 0, 0, 0], ["Ag", "4i", 0.2483, 0, 0.7614], ["Ag", "8j", 0.2468, 0.1638, 0.2476], ["In", "2d", 0, 0.5, 0.5], ["In", "4g", 0, 0.3301, 0], ["In", "4h", 0, 0.1652, 0.5]], "relaxed_in": "r²SCAN", "starting_structure": "a calculated one from the Alexandria database"}, "values": {"filled_shells": {"Ag 4d": {"electrons_per_atom": 9.8, "centre_eV": -5.13, "lower_mark_eV": -6.0, "upper_mark_eV": -4.2}, "In 5s": {"electrons_per_atom": 1.3, "centre_eV": -5.54, "lower_mark_eV": -8.9, "upper_mark_eV": -1.1}, "In 5p": {"electrons_per_atom": 2.4, "centre_eV": -3.54, "lower_mark_eV": -7.4, "upper_mark_eV": -0.6}}, "states_at_the_fermi_level_per_eV_per_atom": 0.35, "mean_states_per_eV_per_atom_in_ranges_from_the_fermi_level": {"−1.5 to 0 eV": 0.33, "−0.3 to 0 eV": 0.35, "0 to 0.3 eV": 0.35, "0 to 1.5 eV": 0.31}, "shares_at_the_fermi_level_percent": {"In 5p": 49, "In 5s": 16, "Ag 4d": 8, "the rest": 28}, "states_at_the_fermi_level_per_eV_per_atom_of_its_element": {"Ag 4d": 0.052, "In 5s": 0.13, "In 5p": 0.41}}, "ground_state": {"method": "r²SCAN", "program": "our DFT code", "energy_above_hull_meV_per_atom": 80, "magnetic_order": "none"}, "notes_on_the_results": {"notes": ["Within 1.5 eV of the Fermi level the density of states, per eV and atom and averaged over about 0.1 eV, is highest (0.35) at −0.90 eV. Within 1.5 eV of the Fermi level it is lowest (0.28) at −0.50 eV."]}, "run_times": {"this_property": ["Our DFT code, r²SCAN single point with density of states (12 atoms, 252 k-points, 1,200-point k-mesh for the density of states): 74 s on 16 vCPUs (Intel Xeon)."]}}